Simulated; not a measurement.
{"formula": "Ba3AuZn3", "space_group": "C2/m", "property": "relaxed structure and formation energy", "method": {"name": "r²SCAN", "program": "dft", "known_error": "On alloys and other crystals with few anions or none in our tests, it missed measured formation enthalpies by 0.05 eV per atom and volumes by 1.5% on average. Its competing phases and elements may have used any of our builds. Put on one zero, their energies agreed within 0.13 meV per atom in nine of ten, but about one magnetic run in fifty ended in another state."}, "notes": ["A learned potential took the relaxation's first steps, and DFT finished it. No distortion of lower symmetry was looked for, except any that an order of spins or orbitals brings, so the crystal may be unstable against one.", "The values with spin–orbit coupling rest on a further run, with no atom moved. All the others leave it out.", "The hull is built from a list of measured and predicted phases of these elements, in the same method. Most of those were relaxed by a learned potential and then loosely by DFT, which in a few left the potential's cell as it was.", "In our tests the cohesive energies of 22 transition metals missed by 0.4 eV per atom on average, and a compound carries its elements' errors in proportion.", "The states at the Fermi level are averaged over about 0.1 eV.", "A label such as Ba1 counts that element's sites, in the structure's order.", "The formation energy is relative to bcc Ba, fcc Au and hcp Zn.", "Our list of phases has no other structure of this formula, so none was compared."], "values": {"formation_energy_eV_per_atom": -0.331, "energy_above_hull_meV_per_atom": 50, "cohesive_energy_eV_per_atom": 2.32, "band_gap_eV": 0.0, "states_at_fermi_level_per_eV_per_atom": 0.77, "unenhanced_sommerfeld_coefficient_mJ_per_K2_per_mol_of_atoms": 1.81, "density_g_per_cm3": 6.07, "volume_Å3_per_atom": 31.44, "magnetic_order": "none", "formation_energy_with_spin_orbit_eV_per_atom": -0.337, "band_gap_with_spin_orbit_eV": 0.0, "states_at_fermi_level_with_spin_orbit_per_eV_per_atom": 0.74, "dimensions_of_bonding": 3, "is_polar": false, "nearest_neighbours_Å": {"Au–Zn": 2.69, "Zn–Zn": 2.79, "Ba–Zn": 3.32}, "neighbours": {"Ba1": "7 Zn at 3.38 to 3.77 Å, 4 Au (2 at 3.43, 1 at 3.47 and 1 at 3.85 Å) and 4 Ba (1 at 3.76, 2 at 4.19 and 1 at 4.26 Å)", "Ba2": "7 Zn at 3.32 to 3.62 Å and 6 Ba (2 at 4.23, 2 at 4.26 and 2 at 4.29 Å)", "Ba3": "6 Zn at 3.32 to 3.61 Å, 2 Au at 3.48 Å and 6 Ba at 4.19 to 4.29 Å", "Au": "4 Zn (2 at 2.69 and 2 at 2.77 Å) and 5 Ba (2 at 3.43, 1 at 3.47 and 2 at 3.48 Å)", "Zn1": "3 Au (2 at 2.69 and 1 at 2.77 Å), 6 Ba at 3.38 to 3.77 Å and 2 Zn at 3.42 Å", "Zn2": "2 Zn at 2.79 and 2.80 Å (125° apart) and 7 Ba at 3.32 to 3.62 Å", "Zn3": "1 Au at 2.77 Å, 1 Zn at 2.80 Å (Au–Zn–Zn 123°) and 7 Ba at 3.32 to 3.61 Å"}, "lowest_mixture_of_other_formulas": [{"formula": "Ba2Zn3", "space_group": "Immm", "share_of_atoms": 0.459, "formation_energy_eV_per_atom": -0.215, "structure_is_from": "Alexandria"}, {"formula": "Ba3Au2", "space_group": "R-3", "share_of_atoms": 0.357, "formation_energy_eV_per_atom": -0.657, "structure_is_from": "the Materials Project"}, {"formula": "BaZn5", "space_group": "Cmcm", "share_of_atoms": 0.184, "formation_energy_eV_per_atom": -0.26, "structure_is_from": "the Materials Project"}], "energy_above_that_mixture_meV_per_atom": 50}, "structure": {"cell": {"a": 11.939, "b": 4.687, "c": 16.608, "beta": 108.68}, "sites": [["Ba", "4i", 0.0237, 0, 0.3933], ["Ba", "4i", 0.1083, 0, 0.9213], ["Ba", "4i", 0.2475, 0, 0.2384], ["Au", "4i", 0.2687, 0, 0.6108], ["Zn", "4i", 0.3227, 0, 0.4603], ["Zn", "4i", 0.4112, 0, 0.9213], ["Zn", "4i", 0.451, 0, 0.7641]], "relaxed_in": "r²SCAN", "before_relaxation": {"source": "a calculated one from the Alexandria database", "space_group": "C2/m", "cell": {"a": 12.099, "b": 4.655, "c": 16.931, "beta": 108.18}, "sites": [["Ba", "4i", 0.0248, 0, 0.3922], ["Ba", "4i", 0.1072, 0, 0.9216], ["Ba", "4i", 0.2454, 0, 0.2369], ["Au", "4i", 0.2686, 0, 0.6124], ["Zn", "4i", 0.3272, 0, 0.46], ["Zn", "4i", 0.4068, 0, 0.9214], ["Zn", "4i", 0.4562, 0, 0.764]]}}, "notes_on_the_results": {"notes": ["No lower state came from starting with parallel or opposed spins."]}, "run_times": {"relaxation_and_ground_state": ["The learned potential PET-MAD, first guess at the structure, which DFT may not use (14 atoms): 14 s on 4 vCPUs (AMD EPYC).", "r²SCAN single point (14 atoms, 25 k-points, spin-polarised): 89 s on 4 vCPUs (AMD EPYC).", "r²SCAN single point, 12 runs: from 9 s (14 atoms, 96 k-points, light settings) to 1.9 min (28 atoms, 48 k-points, spin-polarised, light settings) on 16 vCPUs (AMD EPYC), summing to 6.0 min.", "r²SCAN relaxation (14 atoms, 108 k-points, 8 steps): 29 s on 16 vCPUs (AMD EPYC).", "r²SCAN single point with band energies (14 atoms, 120 k-points, bands at 168 k-points): 34 s on 16 vCPUs (AMD EPYC).", "r²SCAN single point with density of states (14 atoms, 54 k-points, 432-point k-mesh for the density of states): 21 s on 16 vCPUs (AMD EPYC).", "r²SCAN+SOC single point with density of states (14 atoms, 54 k-points, 432-point k-mesh for the density of states): 84 s on 16 vCPUs (AMD EPYC).", "Together these used 2.4 vCPU-hours."]}}